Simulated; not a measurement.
{"formula": "Rb2NaZnF6", "space_group": "Fm-3m", "property": "orbital make-up of the electronic states", "method": {"name": "r²SCAN, with Löwdin's projections of the states", "program": "our DFT code", "known_error": "In our tests on 61 crystals, our DFT code and VASP agreed within 0.05 eV on a centre and 1 point on a share nine times in ten, but another choice of orbitals often changes a share by 10 to 60% of itself, and typically moves a centre by 0.1 eV, or by 0.3 for an early metal's d and 0.7 for a metal's p."}, "notes": ["Our DFT code projects the states on free atoms' orbitals, made orthogonal by Löwdin's method, and our own script averages over energy, so counts and shares are approximate.", "A shell's centre is the mean energy of the middle 80% of its filled states, over all its element's atoms, and its marks are the means around their 10% and 90% points. Its count includes its share of the bonds, so a formally empty shell has one too.", "What a shell has below the lowest energy that is counted, as in the 2s bands of N, O and F, is left out, so its count can be short.", "In our tests against measurement (in arXiv:1505.05245 and arXiv:2007.11150), r²SCAN put the d states of Zn and Cd 1.6 to 3.2 eV too high.", "Energies are from the Fermi level, and states are counted down to −12 eV, or −17 for Rb 4p and Zn 3d. A shell may have gaps between its marks, so its centre is a mean and needn't be a level. Weight in a distant band can pull a mark far out, and the centre too.", "Densities of states are of both spins, and are converged to about 5%, except beside narrow peaks and in dips. Those at the Fermi level are averaged over about 0.1 eV, so beside a steep edge they take in its tail.", "The empty d shell of Rb isn't projected on, though those of Ca, Sr and Ba are. So the other atoms' figures take in part of that weight, and can read up to about a fifth higher than they would beside one of those three.", "The rest of the states lies in shells that aren't named, such as most elements' outer s, or in no orbital, as between the atoms. Most metals' empty p shells aren't projected on, so their neighbours' counts and shares take in part of that weight.", "These states are calculated without spin–orbit coupling, which would split Rb 4p.", "The remaining notes are on the crystal's structure and ground state.", "Without a U, r²SCAN can turn an insulating oxide or halide with moments into a metal.", "r²SCAN can give a metal moments that are too large, or that the real one lacks, and can choose the wrong order."], "caution": "The crystal's structure or ground state is in some doubt; see the notes after the results.", "structure": {"cell": {"a": 8.41}, "sites": [["Rb", "8c", 0.25, 0.25, 0.25], ["Na", "4a", 0, 0, 0], ["Zn", "4b", 0.5, 0.5, 0.5], ["F", "24e", 0.2688, 0, 0]], "relaxed_in": "r²SCAN", "starting_structure": "a calculated one from the Alexandria database"}, "values": {"filled_shells": {"Rb 4p": {"electrons_per_atom": 6.0, "centre_eV": -7.19, "lower_mark_eV": -7.3, "upper_mark_eV": -6.9}, "Zn 3d": {"electrons_per_atom": 9.7, "centre_eV": -4.63, "lower_mark_eV": -5.5, "upper_mark_eV": -1.9}, "F 2p": {"electrons_per_atom": 5.7, "centre_eV": -1.72, "lower_mark_eV": -3.9, "upper_mark_eV": -0.9}}, "states_at_the_fermi_level_per_eV_per_atom": null, "mean_states_per_eV_per_atom_in_ranges_from_the_fermi_level": {"−1.5 to 0 eV": 1.28, "−0.3 to 0 eV": 0.3, "0 to 0.3 eV": 0.33, "0 to 1.5 eV": 0.067}, "shares_at_the_fermi_level_percent": {"F 2p": 74, "Zn 3d": 25, "the rest": 1}, "states_at_the_fermi_level_per_eV_per_atom_of_its_element": null}, "ground_state": {"method": "r²SCAN", "program": "our DFT code", "energy_above_hull_meV_per_atom": 0, "magnetic_order": "ferromagnetic"}, "notes_on_the_results": {"notes": ["No value is given for the states at the Fermi level, since the states vary too steeply with energy there for an average to describe them.", "Within 1.5 eV of the Fermi level the density of states, per eV and atom and averaged over about 0.1 eV, is highest (3.55) at −1.45 eV. It stays above half of that from −1.68 to −0.93 eV, which reaches beyond those 1.5 eV. Within 1.5 eV of the Fermi level it is lowest (0.000) at the upper end of that range.", "The remaining notes are on the crystal's structure and ground state.", "The Zn ions lie on a symmetry axis and, by a rough count from the net moment, may have their d level partly filled. Uniform strains that split it led to no clearly lower state, but no run started from a Jahn–Teller distortion that alternates from ion to ion. So r²SCAN could have missed a gap that needs such a distortion, or an order of the orbitals or charges."]}, "run_times": {"this_property": ["Our DFT code, r²SCAN single point with density of states (10 atoms, 8×8×8 k-mesh, 14×14×14 k-mesh for the density of states, spin-polarised): 18 s on 16 vCPUs (Intel Xeon)."]}}